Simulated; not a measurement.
{"formula": "GeSi3", "space_group": "P-4m2", "property": "a dopant's or impurity's charge states, levels and formation energy", "of": {"defect": "Ru on Ge's site"}, "series": ["Guests on Ge's site in GeSi3 (P-4m2)", "Ru on Ge's site in different crystals"], "results": {"r²SCAN": {"method": {"name": "r²SCAN supercell at one k-point, searched from several starting structures in PBEsol, corrected for its size, and set against HSE06's band edges, with the energies of the states that are stable or nearly so from a larger supercell of 96 atoms at four k-points", "program": "VASP 6.6.1 for the supercells and the alignment of the band edges, and our DFT code for the host's permittivities, gap in HSE06 and competing phases, with our own scripts for the search, the relaxations and the size correction", "known_error": "As it's run here, against 33 measured levels of 4d and 5d metals on a site (21 in Si or Ge), this method was 0.18 eV off on average, or 14% of the gap (35% at worst), and mostly too high, where guessing mid-gap is 26% off. Any that it didn't find in the gap (5) count as at its edge. That passed our mark. For impurities of all sorts it missed our pass mark in Ge, since it lacked over a fifth of the levels and it often mistook the change from one guest to another: 29 levels were 24% of the gap off on average, and mostly too high. The tests of the method as it's run here weren't blind: the calculation, and our rules for which values count, were refined after results on those cases had been seen, though nothing was fitted to them. Formation energies were checked only for 8 interstitial 3d metals in Si, and were 0.43 eV (16%) from measured ones on average, and mostly too low.", "formation_energies": "They are VASP's, all lowered by 0.03 eV, which is our DFT code's difference from it on single points at a charge of 0, each with its own elements. That is because VASP's PAW files here are lighter."}, "values": {"host_band_gap_in_HSE06_eV": 0.92, "stable_charges": [0], "further_charges_may_be_stable": true, "transition_levels": [], "formation_energy_with_fermi_level_at_valence_band_top_eV": {"0": 2.53, "-1": 3.61, "-2": 5.0}, "formation_energy_with_fermi_level_in_mid_gap_eV": 2.53, "growth_for_these_energies": {"favours_the_defect": "most", "chemical_potentials_from_elements_at_0_K_eV": {"Ru": -1.7, "Ge": 0.0}, "in_equilibrium_with": ["the phases into which the crystal would decompose, in its place", "elemental Ge", "elemental Si", "solid RuSi₂ from the Materials Project"]}}, "bader_charges": {"method": "Bader's partition of r²SCAN's density in our DFT code, on VASP's structures and spins, in units of e. They are usually much smaller than formal charges.", "doubt": "For this defect, or for many in silicon, our DFT code warned of the partition, or left some electrons in basins without a nucleus. So all these charges may be far off.", "by_the_cell's_charge": {"0": {"guest": -1.31, "atom_that_it_replaces": -0.38, "nearest_neighbours": [{"element": "Si", "count": 4, "mean_charge": 0.46, "in_the_perfect_crystal": 0.17}]}}}, "second_code": {"method": "Our DFT code repeated the stable states in r²SCAN as single points on VASP's structures and spins, with its own PAW files and its own energies of the elements. It then searched each for a lower electronic state, with the spin free and the atoms held. The structures, the band edges, any change in a larger supercell and any hydrogen-like estimate are taken from the first calculation, so those aren't checked.", "formation_energy_from_the_elements_in_mid_gap": {"VASP_eV": 0.86, "dft_eV": 0.83, "difference_as_percent": -3.6}, "search_by_charge": {"0": "It found no state more than 0.05 eV lower."}}}, "HSE06": {"method": {"name": "HSE06 supercell at one k-point, with the atoms relaxed from where r²SCAN left them after a search in PBEsol, and corrected for its size, with r²SCAN's changes of energy in a larger supercell of 96 atoms at four k-points", "program": "Our DFT code, after the semilocal runs in VASP 6.6.1, with our own scripts for the search, the relaxations and the size correction", "known_error": "As it's run here, against 33 measured levels of 4d and 5d metals on a site (21 in Si or Ge), this method was 0.12 eV off on average, or 10% of the gap (32% at worst), and mostly too high, where guessing mid-gap is 26% off. Any that it didn't find in the gap (6) count as at its edge. That passed our mark. For impurities of all sorts it missed our pass mark in Ge, since it lacked over a fifth of the levels and it often mistook the change from one guest to another: 30 levels were 24% of the gap off on average, and mostly too high. The tests of the method as it's run here weren't blind: the calculation, and our rules for which values count, were refined after results on those cases had been seen, though nothing was fitted to them."}, "values": {"host_band_gap_eV": 0.91, "stable_charges": [0], "further_charges_may_be_stable": true, "transition_levels": []}}, "DD-RSH-CAM": {"method": {"name": "DD-RSH-CAM supercell at one k-point, with the atoms relaxed from where r²SCAN left them after a search in PBEsol, and corrected for its size, with r²SCAN's changes of energy in a larger supercell of 96 atoms at four k-points", "program": "Our DFT code, after the semilocal runs in VASP 6.6.1, with our own scripts for the search, the relaxations and the size correction", "known_error": "As it's run here, against 31 measured levels of 4d and 5d metals on a site (21 in Si or Ge), this method was 0.17 eV off on average, or 13% of the gap (32% at worst), and mostly too high, where guessing mid-gap is 25% off. Any that it didn't find in the gap (6) count as at its edge. That passed our mark. It gave no value for 2 more. For impurities of all sorts it missed our pass mark in Ge, since it lacked over a fifth of the levels and it often mistook the change from one guest to another: 30 levels were 23% of the gap off on average, and mostly too high. The tests of the method as it's run here weren't blind: the calculation, and our rules for which values count, were refined after results on those cases had been seen, though nothing was fitted to them."}, "values": {"host_band_gap_eV": 0.86, "stable_charges": [0], "further_charges_may_be_stable": true, "transition_levels": []}}}, "agreement": "The functionals r²SCAN, HSE06 and DD-RSH-CAM agree that this defect stays neutral, with no donor or acceptor level. Further charges may be stable in each. These results aren't independent: the hybrids start from r²SCAN's structures and spins, or from each other's, and try no other charge, and r²SCAN takes HSE06's band edges.", "formation_energy_from_the_elements_in_mid_gap": {"about": "The guest comes from its element at 0 K, and any atom that it replaces returns to its own, so no compound limits their chemical potentials. The Fermi level is in the middle of HSE06's gap, and each method has its own lowest charge there. The elements have r²SCAN's structures and magnetic orders in each method, but for weak moments and moves worth under 0.05 eV, and any change that r²SCAN found in a larger supercell is added in each. Unless it's noted otherwise, the r²SCAN and rev-vdW-DF2 values are VASP's, shifted by our DFT code's difference from it on single points in r²SCAN. The HSE06 value comes from the same code and supercells as its levels, with no dispersion forces. The rev-vdW-DF2 value comes from single points in VASP on r²SCAN's structures and spins, at each charge within 0.5 eV of the lowest in r²SCAN. HSE06's and rev-vdW-DF2's formation energies haven't been checked against measurements. HSE06's value rests on elemental Ru, and a hybrid is poorly suited to a metal with partly filled d bands.", "r²SCAN": {"program": "VASP, shifted towards our DFT code", "charge": 0, "energy_eV": 0.83}, "HSE06": {"program": "our DFT code", "charge": 0, "energy_eV": 0.8, "by_charge_with_fermi_level_at_valence_band_top_eV": {"0": 0.8}}, "rev-vdW-DF2": {"program": "VASP, shifted towards our DFT code", "charge": 0, "energy_eV": 0.87}, "agreement": {"on_the_sign": "they agree", "spread_eV": 0.07, "spread_as_percent_of_the_mean_size": 8}}, "explaining_quantities": {"about": "These are for the first supercell, and the charges that came out stable, except those whose energy is only an estimate. Each functional relaxes from the last one's structure, and stops once it's predicted to gain under 8 meV more (16 in r²SCAN, after its first step), so distances may be a few hundredths of an Å off its own minimum, or still the last one's. One k-point can split bonds that should be equal, by as much as 6% for a soft centre in a narrow gap, and so a splitting of that size doesn't show a real distortion. A guest's move off its site may be false too. Orbitals are Kohn–Sham ones at the supercell's one k-point, which misses the band edges, and count from that functional's own valence-band top with no correction for the cell's charge, so they aren't transition levels. The nearest atoms needn't all be bonded.", "host_band_edges_on_r²SCAN's_structure_with_the_mean_potentials_aligned": {"r²SCAN": {"valence_band_top_eV": 0.0, "conduction_band_bottom_eV": 0.57}, "HSE06": {"valence_band_top_eV": -0.23, "conduction_band_bottom_eV": 0.69}}, "host_static_permittivity_in_r²SCAN_principal_values": [12.4, 12.4, 12.4], "r²SCAN": {"moments_and_shares": "within VASP's atomic spheres", "nearest_atoms_of_the_replaced_atom_Å": {"Si": [2.39, 2.39, 2.4, 2.4]}, "by_charge": {"0": {"nearest_atoms_Å": {"Si": [2.31, 2.32, 2.32, 2.33]}, "guest_off_its_site_Å": 0.03, "largest_move_of_a_host_atom_Å": 0.11, "the_cell's_moment_μB": 0, "highest_filled_orbital": {"eV": -0.41, "percent_on_the_guest": 7}, "lowest_empty_orbital": {"eV": 0.81, "percent_on_the_guest": 44}}}}, "HSE06": {"moments_and_shares": "Hirshfeld's and Voronoi's, in our DFT code", "nearest_atoms_of_the_replaced_atom_Å": {"Si": [2.39, 2.39, 2.4, 2.4]}, "by_charge": {"0": {"nearest_atoms_Å": {"Si": [2.3, 2.31, 2.31, 2.31]}, "guest_off_its_site_Å": 0.03, "largest_move_of_a_host_atom_Å": 0.12, "the_cell's_moment_μB": 0, "highest_filled_orbital": {"eV": -0.45, "percent_on_the_guest": 3}, "lowest_empty_orbital": {"eV": 1.17, "percent_on_the_guest": 22}}}}, "DD-RSH-CAM": {"moments_and_shares": "Hirshfeld's and Voronoi's, in our DFT code", "nearest_atoms_of_the_replaced_atom_Å": {"Si": [2.39, 2.39, 2.4, 2.4]}, "by_charge": {"0": {"nearest_atoms_Å": {"Si": [2.29, 2.29, 2.29, 2.3]}, "guest_off_its_site_Å": 0.04, "largest_move_of_a_host_atom_Å": 0.14, "the_cell's_moment_μB": 0, "highest_filled_orbital": {"eV": -0.43, "percent_on_the_guest": 3}, "lowest_empty_orbital": {"eV": 1.14, "percent_on_the_guest": 20}}}}}, "structure": {"host": {"relaxed_in": "r²SCAN", "relaxed_by": "our DFT code", "cell": {"a": 3.886, "c": 5.493}, "sites": [["Ge", "1a", 0, 0, 0], ["Si", "1c", 0.5, 0.5, 0.5], ["Si", "2g", 0, 0.5, 0.2549]], "starting_structure": "an ordered model of a disordered alloy, made by putting other elements into a structure from the Materials Project or the Crystallography Open Database and relaxing it with the learned potential PET-OMat"}, "defect_in_r²SCAN": {"supercell_vectors_Å": [[-3.886, -7.771, -5.493], [3.886, -7.771, 5.493], [-7.771, 3.886, 5.493]], "the_16_nearest_atoms_from_the_guest_by_charge_Å": {"0": [["Si", -1.86, 0.0, -1.37], ["Si", 1.86, -0.01, -1.39], ["Si", -0.01, 1.9, 1.34], ["Si", -0.01, -1.91, 1.33], ["Si", 1.94, 1.93, 2.7], ["Si", 1.93, -1.95, 2.7], ["Ge", 3.86, -0.01, -0.02], ["Si", -1.95, 1.93, 2.72], ["Si", -1.95, -1.95, 2.71], ["Ge", -3.87, 0.0, -0.02], ["Ge", 0.01, 3.87, -0.05], ["Ge", -0.01, -3.88, -0.05], ["Si", 1.93, 1.94, -2.77], ["Si", -1.93, 1.94, -2.77], ["Si", 1.92, -1.95, -2.77], ["Si", -1.93, -1.95, -2.77]]}}}, "notes": {"on all the methods": ["Charges from 0 to −4 were calculated, in a supercell of 48 atoms whose images lie 10.3 Å apart. There, at one mean-value k-point, away from Γ, VASP relaxed 26 defect structures with PBEsol, and then, with r²SCAN, the best at each charge that the defect held. A relaxation stops, often at its first step in the second functional, once it is predicted to gain under 4 meV more in the first or 8 meV in the second (16 after its first step), and that gain is counted. One that runs out of steps may have up to 50 meV left. The size correction (after Kumagai and Oba) uses a static permittivity of 12.4. Of the structures in PBEsol, 8 began from random distortions, at charges of 0 and −1. Where PBEsol left other forms near the best there, the lowest few were relaxed in r²SCAN too. Last, two in PBEsol began from the best structure of a nearby charge. That stage found no clearly lower state that is counted.", "Only the nearest neighbours are listed, so longer bonds may be left out.", "Every value leaves out spin–orbit coupling, which in r²SCAN narrows the host's gap by 0.04 eV (7%).", "The host was relaxed with its symmetry kept. On a coarser k-mesh that both codes took, VASP's gap with the supercell's PAW files differs from our DFT code's in HSE06 by +0.010 eV (+1.1%), and in DD-RSH-CAM by +0.031 eV (+3.5%).", "DD-RSH-CAM's share of exact exchange comes from the electronic permittivity in r²SCAN, and wasn't made self-consistent. Fitted to the screening in the random-phase approximation on r²SCAN's bands, its inverse range is 1.23 Å⁻¹.", "The search can still miss a lower structure. In 91 settled defects of a random sample, twelve further random starting structures at each charge that they held lowered the least energy at some Fermi level by over 0.1 eV in 11, in r²SCAN's first supercell. The median of those falls was 0.4 eV (17% of the gap), and the largest 1.9 eV. Counting unstable charges too, 27 of 424 states fell by over 0.1 eV. This record's values include no such further random structures.", "To scale any error here, 0.1 eV is 11% of this crystal's gap in HSE06. The tests and other runs of ours that the methods' notes cite mostly used earlier builds of the programs."], "on r²SCAN": ["Aligned by the mean electrostatic potential, HSE06's valence-band top lies 0.23 eV below r²SCAN's, and its conduction-band bottom 0.12 eV above r²SCAN's, whose gap is 0.57 eV with the supercell's settings. Unless it is said below, a deep level stays put while those edges move, so its depth changes by that edge's shift.", "With r²SCAN, VASP also relaxed the states that are stable or nearly so in a larger supercell, of 96 atoms whose images lie 13.5 Å apart, and corrected them likewise. That changed their energies by +0.22 eV at 0 and +0.25 eV at −1. In that cell they and the perfect crystal were last relaxed with four k-points in place of one, which by itself changed their energies by up to 0.13 eV. The results include those changes, while the structures are the first cell's. Any other charge takes the change of the nearest one that was repeated. Counting from the valence-band top, the first cell alone gave no level in the gap. A still larger cell might move the formation energy by up to as much again, either way.", "The defect is neutral at every Fermi level, with no level in the gap. No negative state was found to be stable in the gap (though the crossing (0/−1) lies only 0.16 eV inside the conduction band).", "At a charge of 0, it has 4 Si at 2.32 Å, where Ge had 4 Si at 2.39 Å.", "These energies put the crystal 8 meV per atom above its competing phases of other formulas, which is within the functional's error, so it is taken as level with them, which narrows the chemical potentials' range or fixes them.", "Where Ru has a partly filled d or f shell, its levels are less sure, since r²SCAN misplaces such a shell. No run was made at a positive charge, since the search stops where PBEsol shows no level of the defect's own for more holes, so such a state isn't ruled out.", "The chemical potentials rest on energies at 0 K in r²SCAN, by our DFT code, of the elements, the host and any competing phases, each relaxed within its symmetry and searched for lower magnetic states in small cells. Those phases were picked from lists of known and predicted crystals by earlier calculations and learned potentials' estimates, so one may have been missed. Unmeasured cells that seem to be only the host with a little of the guest weren't counted.", "The potentials depend on a compound of which our lists have no measured structure. If it isn't really so stable, the defect would usually cost less."], "on HSE06": ["Our DFT code then relaxed the perfect cell and three of the defect's structures in HSE06, on the same lattice. The perfect cell's atoms hardly moved. The valence-band top and the gap of 0.91 eV are HSE06's by our DFT code for the crystal's own cell, whose atoms were relaxed likewise, but on a k-mesh and with its symmetry kept. That narrowed the gap by 0.01 eV.", "At each structure's end our DFT code searched for a lower electronic state, with the net spin free. The atoms were held in that search, so it can miss a state that is lower only once they have moved. For the states that count it found none more than 0.03 eV lower.", "With r²SCAN, VASP also relaxed the states that are stable or nearly so in a larger supercell, of 96 atoms whose images lie 13.5 Å apart, and corrected them likewise. That changed their energies by +0.22 eV at 0 and +0.25 eV at −1. In that cell they and the perfect crystal were last relaxed with four k-points in place of one, which by itself changed their energies by up to 0.13 eV. HSE06 wasn't run in that cell, and its energies at those charges are given the same changes. Any other charge takes the change of the nearest one that was repeated.", "The defect is neutral at every Fermi level, with no level found in the gap. No positive state was found to be stable in the gap. No negative state was found to be stable in the gap (though the crossing (0/−1) lies only 0.12 eV inside the conduction band).", "Counting from the valence-band top, the study from r²SCAN's energies, in HSE06's gap of 0.92 eV on r²SCAN's structure, has no level in the gap.", "At a charge of 0, it has 4 Si at 2.31 Å, where Ge had 4 Si at 2.39 Å.", "The defect's own relaxation in HSE06 gained 0.01 eV at 0, 0.01 eV at −1 and 0.01 eV at −2.", "Where Ru has a partly filled d or f shell, its levels are less sure, since its starting structures and spins come from semilocal functionals, and a hybrid too can misplace such a shell. No run was made at a positive charge, since the search stops where PBEsol shows no level of the defect's own for more holes, so such a state isn't ruled out."], "on DD-RSH-CAM": ["Our DFT code then relaxed the perfect cell and three of the defect's structures in DD-RSH-CAM, on the same lattice. The perfect cell's atoms hardly moved. The valence-band top and the gap of 0.86 eV are DD-RSH-CAM's by our DFT code for the crystal's own cell, whose atoms were relaxed likewise, but on a k-mesh and with its symmetry kept. That narrowed the gap by 0.03 eV. DD-RSH-CAM's share of exact exchange falls from 100% at short range to 8% at long range, which is the inverse of the crystal's electronic permittivity, and is half way between at 0.4 Å.", "At each structure's end our DFT code searched for a lower electronic state, with the net spin free. The atoms were held in that search, so it can miss a state that is lower only once they have moved. For the states that count it found none more than 0.03 eV lower.", "With r²SCAN, VASP also relaxed the states that are stable or nearly so in a larger supercell, of 96 atoms whose images lie 13.5 Å apart, and corrected them likewise. That changed their energies by +0.22 eV at 0 and +0.25 eV at −1. In that cell they and the perfect crystal were last relaxed with four k-points in place of one, which by itself changed their energies by up to 0.13 eV. DD-RSH-CAM wasn't run in that cell, and its energies at those charges are given the same changes. Any other charge takes the change of the nearest one that was repeated.", "The defect is neutral at every Fermi level, with no level found in the gap. No positive state was found to be stable in the gap. No negative state was found to be stable in the gap (though the crossing (0/−1) lies only 0.15 eV inside the conduction band).", "Counting from the valence-band top, the study from r²SCAN's energies, in HSE06's gap of 0.9 eV, has no level in the gap.", "At a charge of 0, it has 4 Si at 2.29 Å, where Ge had 4 Si at 2.39 Å.", "The defect's own relaxation in DD-RSH-CAM gained 0.02 eV at 0, 0.02 eV at −1 and 0.02 eV at −2.", "Where Ru has a partly filled d or f shell, its levels are less sure, since its starting structures and spins come from semilocal functionals, and a hybrid too can misplace such a shell. No run was made at a positive charge, since the search stops where PBEsol shows no level of the defect's own for more holes, so such a state isn't ruled out."]}, "run_times": ["HSE06 single point, with a search for lower states, in our DFT code (48 atoms): 95 s on 8 vCPUs (AMD EPYC).", "HSE06 relaxation, with a search for lower states, in our DFT code, 4 runs (48 atoms): 81 to 228 s each on 8 vCPUs (AMD EPYC, Intel Xeon).", "HSE06 band edges of the host in our DFT code, 2 runs (4 atoms): 7 to 11 s each on 16 vCPUs (AMD EPYC, Intel Xeon).", "HSE06 relaxation of the host's own cell in our DFT code (4 atoms): 11 s on 8 vCPUs (Intel Xeon).", "DD-RSH-CAM single point, with a search for lower states, in our DFT code (48 atoms): 224 s on 8 vCPUs (Intel Xeon).", "DD-RSH-CAM relaxation, with a search for lower states, in our DFT code, 4 runs (48 atoms): 62 to 817 s each on 8 vCPUs (AMD EPYC, Intel Xeon).", "DD-RSH-CAM band edges of the host in our DFT code, 2 runs (4 atoms): 9 to 14 s each on 16 vCPUs (AMD EPYC, Intel Xeon).", "DD-RSH-CAM relaxation of the host's own cell in our DFT code (4 atoms): 11 s on 8 vCPUs (AMD EPYC).", "HSE06 single point of a reference in our DFT code, 2 runs (2 atoms): 18 to 35 s each on 8 vCPUs (AMD EPYC).", "r²SCAN single point, with a search for lower states, in our DFT code, 2 runs (48 atoms): 66 to 80 s each on 8 vCPUs (Intel Xeon).", "r²SCAN single point of a reference in our DFT code, 2 runs (2 atoms): 3 to 6 s each on 8 vCPUs (AMD EPYC)."]}